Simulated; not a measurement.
{"formula": "BaSr3Bi4O12", "space_group": "P1", "property": "relaxed structure and formation energy", "method": {"name": "r²SCAN", "program": "dft", "known_error": "On oxides and halides in our tests, it missed measured formation enthalpies by 0.07 eV per atom and volumes by 1% on average. Its competing phases and elements may have used any of our builds. Put on one zero, their energies agreed within 0.13 meV per atom in nine of ten, but about one magnetic run in fifty ended in another state."}, "notes": ["A learned potential took the relaxation's first steps, and DFT finished it. No distortion of lower symmetry was looked for, except any that an order of spins or orbitals brings, so the crystal may be unstable against one.", "The values with spin–orbit coupling rest on a further run, with no atom moved. All the others leave it out. In our tests on four compounds of Pb, formation energies lay 0.12 eV per atom below measured enthalpies on average without the coupling, and 0.03 below with it.", "The hull is built from a list of measured and predicted phases of these elements, in the same method. Most of those were relaxed by a learned potential and then loosely by DFT, which in a few left the potential's cell as it was.", "Without spin–orbit coupling, which lowers free atoms of Tl, Pb, Bi and Po, the cohesive energy is too high.", "A label such as Sr1 counts that element's sites, in the structure's order.", "The formation energy is relative to bcc Ba, fcc Sr (ferromagnetic in r²SCAN, unlike the real metal; the moments lower that metal by about 8 meV per Sr atom), rhombohedral Bi and O₂ molecules.", "Our list of phases has no other structure of this formula, so none was compared."], "caution": "Some of these results are doubtful; see the notes after them.", "values": {"formation_energy_eV_per_atom": -1.989, "energy_above_hull_meV_per_atom": 6, "cohesive_energy_eV_per_atom": 4.52, "band_gap_eV": 0.64, "gap_is_direct": false, "least_direct_gap_eV": 1.41, "density_g_per_cm3": 7.51, "volume_Å3_per_atom": 15.78, "magnetic_order": "none", "formation_energy_with_spin_orbit_eV_per_atom": -1.892, "band_gap_with_spin_orbit_eV": 0.55, "least_direct_gap_with_spin_orbit_eV": 1.33, "dimensions_of_bonding": 3, "is_polar": true, "nearest_neighbours_Å": {"Bi–O": 2.12, "Sr–O": 2.51, "Ba–O": 2.65}, "neighbours": {"Ba": "10 O at 2.65 to 3.43 Å [2 more O at 3.73 to 3.79 Å]", "Sr1 and Sr2": "8 O at 2.51 to 3.04 Å [more O from 3.57 Å]", "Sr3": "8 O at 2.52 to 3.19 Å [2 more O at 3.54 to 3.64 Å]", "Bi1 and Bi4": "6 O at 2.12 to 2.14 Å [BiO₆ octahedron, angles 86 to 95°]", "Bi2 and Bi3": "6 O at 2.26 to 2.42 Å [BiO₆ octahedron, angles 84 to 97°]", "O1": "2 Bi at 2.12 and 2.42 Å, 1 Sr at 2.52 Å and 2 Ba at 2.84 and 3.43 Å", "O2 and O3": "2 Bi at 2.12 to 2.36 Å, 2 Sr at 2.55 to 2.81 Å and 1 Ba at 3.12 to 3.13 Å", "O4 and O5": "2 Bi at 2.13 to 2.35 Å and 3 Sr (2 at 2.54 to 2.76 and 1 at 3.11 to 3.19 Å)", "O6": "2 Bi at 2.12 and 2.38 Å, 1 Sr at 2.59 Å and 1 Ba at 2.66 Å", "O7 and O12": "2 Bi at 2.14 to 2.26 Å (144 to 146° apart) and 2 Sr at 2.51 to 2.63 Å", "O8 and O9": "2 Bi at 2.13 to 2.31 Å (146 to 148° apart), 2 Sr (1 at 2.55 and 1 at 2.98 to 3.04 Å) and 1 Ba at 2.96 to 2.99 Å", "O10 and O11": "2 Bi at 2.12 to 2.28 Å (153 to 154° apart), 1 Ba at 2.65 to 2.66 Å and 2 Sr at 2.84 to 3.02 Å"}, "shortest_distances_of_other_pairs_Å": {"Sr–Bi": 3.47, "Ba–Bi": 3.59}, "lowest_mixture_of_other_formulas": [{"formula": "SrBiO3", "space_group": "P2_1/c", "share_of_atoms": 0.75, "formation_energy_eV_per_atom": -1.995, "structure_is_from": "the Materials Project"}, {"formula": "BaBiO3", "space_group": "C2/m", "share_of_atoms": 0.25, "formation_energy_eV_per_atom": -1.995, "structure_is_from": "the Materials Project"}], "energy_above_that_mixture_meV_per_atom": 6}, "structure": {"cell": {"a": 6.004, "b": 6.134, "c": 8.571, "alpha": 89.85, "beta": 89.69, "gamma": 89.89}, "sites": [["Ba", "1a", -0.0007, 0.0023, -0.0005], ["Sr", "1a", 0.0189, 0.0865, 0.4987], ["Sr", "1a", 0.4919, 0.5795, 0.4994], ["Sr", "1a", 0.5197, 0.4894, 0.0008], ["Bi", "1a", 0.004, 0.5364, 0.7451], ["Bi", "1a", 0.0041, 0.5384, 0.2549], ["Bi", "1a", 0.5071, 0.0342, 0.7452], ["Bi", "1a", 0.5079, 0.0353, 0.2562], ["O", "1a", 0.1049, 0.5514, 0.9818], ["O", "1a", 0.1949, 0.8154, 0.6885], ["O", "1a", 0.224, 0.841, 0.3061], ["O", "1a", 0.2801, 0.3317, 0.6903], ["O", "1a", 0.3116, 0.3153, 0.31], ["O", "1a", 0.4349, 0.0763, 0.0163], ["O", "1a", 0.6103, 0.9912, 0.4926], ["O", "1a", 0.6903, 0.7443, 0.2023], ["O", "1a", 0.7165, 0.7264, 0.7978], ["O", "1a", 0.7916, 0.235, 0.2175], ["O", "1a", 0.8018, 0.2577, 0.7923], ["O", "1a", 0.9026, 0.5005, 0.5075]], "relaxed_in": "r²SCAN", "before_relaxation": {"source": "a guess, made by putting other elements into another crystal's structure, and relaxing or resizing it with learned potentials", "space_group": "P1", "cell": {"a": 5.997, "b": 6.134, "c": 8.564, "alpha": 89.85, "beta": 89.8, "gamma": 89.91}, "sites": [["Ba", "1a", 0, 0, 0], ["Sr", "1a", 0.0185, 0.0868, 0.4985], ["Sr", "1a", 0.4924, 0.5803, 0.5008], ["Sr", "1a", 0.5182, 0.4887, 0.0008], ["Bi", "1a", 0.0036, 0.5358, 0.7452], ["Bi", "1a", 0.0042, 0.5379, 0.2554], ["Bi", "1a", 0.5071, 0.0344, 0.7453], ["Bi", "1a", 0.5085, 0.0355, 0.2562], ["O", "1a", 0.1029, 0.5514, 0.9821], ["O", "1a", 0.1941, 0.814, 0.6883], ["O", "1a", 0.2233, 0.8428, 0.3035], ["O", "1a", 0.2809, 0.3323, 0.6924], ["O", "1a", 0.3143, 0.3155, 0.31], ["O", "1a", 0.4362, 0.0764, 0.0166], ["O", "1a", 0.6101, 0.9888, 0.492], ["O", "1a", 0.6894, 0.7445, 0.2022], ["O", "1a", 0.7151, 0.7241, 0.7956], ["O", "1a", 0.793, 0.2332, 0.2184], ["O", "1a", 0.8037, 0.2566, 0.792], ["O", "1a", 0.9031, 0.4972, 0.5082]]}}, "notes_on_the_results": {"notes": ["With a gap as narrow as this crystal's, r²SCAN can put the wrong valley lowest, as it does in Ge.", "Through its 10 O, Ba shares faces with 1 Sr and 4 Bi, edges with 4 Sr and 4 Bi, and corners with 4 Ba and 5 Sr. Through its 8 O, Sr1 shares faces with 2 Bi, edges with 2 Ba, 2 Sr and 4 Bi, and corners with 6 Sr and 2 Bi. Through its 8 O, Sr2 shares faces with 2 Bi, edges with 4 Sr and 4 Bi, and corners with 4 Ba, 2 Sr and 2 Bi. Through its 8 O, Sr3 shares faces with 1 Ba and 2 Bi, edges with 2 Ba, 2 Sr and 4 Bi, and corners with 1 Ba, 4 Sr and 2 Bi. Through their 6 O, Bi1 and Bi2 each share faces with 1 Ba and 1 Sr, edges with 1 Ba and 4 Sr, and corners with 1 Sr and 6 Bi (Bi–O–Bi 146 to 154°). Through their 6 O, Bi3 and Bi4 each share faces with 1 Ba and 2 Sr, edges with 1 Ba and 2 Sr, and corners with 2 Sr and 6 Bi (Bi–O–Bi 144 to 154°).", "The relaxed crystal is itself among the listed phases, one built by analogy with a form of BaSr₃Sn₄O₁₂.", "No moments survive from a start with parallel spins.", "The band gap is indirect, from a point near k = (0.5, 0.5, 0.23) to the zone-boundary point k = (0.5, 0, 0.5). The least direct gap lies at the zone-boundary point k = (0.5, 0, 0.5). Here k is in the reciprocal axes of the conventional cell.", "At its size, the gap in r²SCAN is typically 20 to 40% too narrow, by our tests, and can be under half the real one."]}, "run_times": {"relaxation_and_ground_state": ["The learned potential PET-MAD, first guess at the structure, which DFT may not use (20 atoms): 19 s on 4 vCPUs (AMD EPYC).", "r²SCAN single point, 2 runs (20 atoms): 21 s (36 k-points, spin-polarised) and 22 s (108 k-points) on 16 vCPUs (AMD EPYC).", "r²SCAN single point (20 atoms, 36 k-points): 20 s on 4 vCPUs (AMD EPYC).", "r²SCAN relaxation (20 atoms, 36 k-points, 6 steps): 17 s on 16 vCPUs (AMD EPYC).", "r²SCAN single point with band energies, 3 runs (20 atoms, 72 k-points): from 19 s (bands at 30 k-points) to 34 s (bands at 225 k-points) on 16 vCPUs (AMD EPYC), summing to 77 s.", "r²SCAN+SOC single point with band energies (20 atoms, 36 k-points, bands at 14 k-points): 49 s on 16 vCPUs (AMD EPYC).", "Together these used 52 vCPU-minutes."]}}